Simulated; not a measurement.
{"formula": "U2Ti", "space_group": "P6/mmm", "property": "optical response and colour of a metal", "method": {"name": "r²SCAN", "program": "dft", "known_error": "In our tests on 21 metals, its reflectance near 633 nm missed the measured one by 4 percentage points in the median, but by 19 to 28 in copper, TiN and AuAl₂, and in an earlier test by 38 in VN."}, "notes": ["The spectrum is that of independent particles, without local fields or spin–orbit coupling. The free electrons' damping isn't calculated, but taken as 0.1 eV. The transitions between bands are smeared by 0.1 eV, and their lifetimes, which would smooth peaks and dips, are left out.", "A reflectance is a flat surface's at normal incidence, and the colour is that of its mirror reflection in daylight. They and ε are means over polarisations. The film is free-standing and has that mean ε, and the sunlight is AM1.5G. The sphere is far smaller than the wavelength, and a value for a range is a mean over photon energy.", "The lowest plasmon is taken as the first energy at which ε₁ rises through zero with an ε₂ under 2, or under 5 if that zero is sharp. The strongest peak of energy loss can lie far higher. Over 8 eV ε₁ often grazes zero, so the plasmon can be many eV wide, and another zero could have counted. Its energy hasn't been tested against measurement.", "The remaining notes are on the crystal's structure and ground state.", "DFT can miss strong correlation in the 5f bands of uranium, so the real states at the Fermi level may be quite different."], "caution": "The crystal's structure or ground state is in some doubt; see the notes after the results.", "structure": {"cell": {"a": 4.749, "c": 2.784}, "sites": [["U", "2c", "1/3", "2/3", 0], ["Ti", "1b", 0, 0, 0.5]], "relaxed_in": "r²SCAN", "starting_structure": "a measured one from the Crystallography Open Database"}, "values": {"unscreened_plasma_energy_of_free_electrons_eV": 3.91, "least_unscreened_plasma_energy_over_polarisations_eV": 3.53, "polarisation_of_plasmon_and_onset": "along c", "lowest_plasmon_eV": 12.38, "interband_onset_eV": null, "reflectance_percent": {"450 nm": 68, "550 nm": 67, "633 nm": 67, "650 nm": 67}, "permittivity_at_633_nm": {"ε1": -4.2, "ε2": 44}, "interband_ε2": {"0.5 eV": 138, "0.75 eV": 111, "1 eV": 77, "1.25 eV": 63, "1.5 eV": 61, "2 eV": 43, "3 eV": 24, "5 eV": 15}, "plasmonic_quality_−ε1/ε2_at_633_nm": 0.09, "colour_CIELAB": {"L*": 86, "a*": -1, "b*": 0, "C*": 1}, "sunlight_absorbed_by_an_opaque_piece_percent": 30, "daylight_through_a_10_nm_film_percent": 8, "width_of_hyperbolic_range_eV": 0.0, "absorption_of_a_small_sphere_in_water_um2_per_um3": {"400 to 700 nm": 7.5, "700 to 1350 nm": 2.4}, "mean_interband_ε2_from_800_to_2500_nm": 87}, "ground_state": {"method": "r²SCAN", "program": "dft", "energy_above_hull_meV_per_atom": 0, "magnetic_order": "none"}, "notes_on_the_results": {"notes": ["The free electrons' plasma energy is 3.91 eV (3.5 across c and 4.6 along c). The plasmon is given for light polarised along c, where the crystal conducts best. That polarisation's ε₁ first rises through zero at 0.38 eV, but with an ε₂ of 165 that is too damped to count as a plasmon. The lowest zero that is sharp, or has little loss, is the plasmon at 12.38 eV.", "For light polarised along c, the ε₂ of the transitions between bands is already over 1 at 0.3 eV, the lowest energy that is looked at, so no onset is given. A clear window, in which it stays under 1 just above the plasmon, is looked for only where the plasmon lies under 5 eV.", "At 633 nm, depending on the polarisation, it reflects 65% across c and 71% along c, a contrast of 6 points.", "The absorption of a small sphere of it in water has no strong, clear peak between 0.5 and 5 eV, but rises to 33 μm² per μm³ by 5 eV. The sphere's plasmon needs ε₁ near −3.5 and a small ε₂.", "From 0.56 eV to 1.21 eV, ε₁ is negative for one polarisation and positive for another, and that is the widest of several such stretches. But to count as hyperbolic it has to be larger in size than ε₂ in both, and no such range is 0.05 eV wide. Within that stretch it comes nearest at 0.65 eV, where ε is 32 + 122i across c and −41 + 158i along c.", "Correlation, which makes the electrons of a narrow f band heavier, is left out, so the real plasma energies are probably lower. r²SCAN misplaces the f levels of uranium, so the transitions from or to them are unreliable.", "The remaining notes are on the crystal's structure and ground state.", "Its volume ends 5% smaller than in the measured structure from which it began, which is beyond the usual error."]}, "run_times": {"this_property": ["r²SCAN single point with independent-particle optics (3 atoms, 1,296 k-points, 46 empty bands): 5.0 min on 4 vCPUs (AMD EPYC)."]}}